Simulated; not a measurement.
{"formula": "Bi2Te3", "space_group": "R-3m", "property": "a dopant's or impurity's charge states, levels and formation energy", "of": {"defect": "Ba on Bi's site"}, "series": ["Guests on Bi's site in Bi2Te3 (R-3m)", "Ba on Bi's site in different crystals"], "results": {"r²SCAN+rVV10": {"method": {"name": "r²SCAN+rVV10 supercell at one k-point, searched from several starting structures in PBEsol, corrected for its size, and set against HSE06's band edges, with the energies of the states that are stable or nearly so from a larger supercell of 95 atoms at four k-points", "program": "VASP 6.6.1 for the supercells and the alignment of the band edges, and our DFT code for the host's permittivities, gap in HSE06 and competing phases, with our own scripts for the search, the relaxations and the size correction", "known_error": "As it's run here, 23 levels of single acceptors were 0.20 eV from measured ones on average, or 48% of their mean depth, and mostly too deep. It gave no value for 1 more, which may be the harder ones. For impurities of all sorts it missed our pass mark in Ge, since it lacked over a fifth of the levels and it often mistook the change from one guest to another: 29 levels were 24% of the gap off on average, and mostly too high. The tests of the method as it's run here weren't blind: the calculation, and our rules for which values count, were refined after results on those cases had been seen, though nothing was fitted to them. With earlier builds and no larger supercell, a blind test missed our pass mark on 15 acceptors, whose depths were 0.20 eV from measured ones on average (75% of the mean depth), and mostly too large. Formation energies were checked only for 8 interstitial 3d metals in Si, and were 0.43 eV (16%) from measured ones on average, and mostly too low.", "formation_energies": "They are VASP's, all lowered by 0.03 eV, which is our DFT code's difference from it on single points at a charge of −1, each with its own elements. That is because VASP's PAW files here are lighter."}, "values": {"host_band_gap_in_HSE06_eV": 0.84, "stable_charges": [0, -1], "transition_levels": [{"charges": "0/-1", "rests_on": "a hydrogen-like model with r²SCAN's band mass", "above_valence_band_eV": 0.0, "below_conduction_band_eV": 0.84, "kind": "shallow acceptor"}], "formation_energy_with_fermi_level_at_valence_band_top_eV": {"0": 1.34, "-1": 1.34}, "formation_energy_with_fermi_level_in_mid_gap_eV": 0.92, "growth_for_these_energies": {"favours_the_defect": "most", "chemical_potentials_from_elements_at_0_K_eV": {"Ba": -3.95, "Bi": -0.28}, "in_equilibrium_with": ["solid BaBiTe₃ from OQMD"]}}, "bader_charges": {"method": "Bader's partition of r²SCAN+rVV10's density in our DFT code, on VASP's structures and spins, in units of e. They are usually much smaller than formal charges.", "by_the_cell's_charge": {"−1": {"guest": 1.35, "atom_that_it_replaces": 0.74, "nearest_neighbours": [{"element": "Te", "count": 6, "mean_charge": -0.69, "in_the_perfect_crystal": -0.54}]}}}, "second_code": {"method": "Our DFT code repeated the stable states in r²SCAN+rVV10 as single points on VASP's structures and spins, with its own PAW files and its own energies of the elements. It then searched each for a lower electronic state, with the spin free and the atoms held. The structures, the band edges, any change in a larger supercell and any hydrogen-like estimate are taken from the first calculation, so those aren't checked.", "formation_energy_from_the_elements_in_mid_gap": {"VASP_eV": -2.72, "dft_eV": -2.75, "difference_as_percent": -1.1}, "search_by_charge": {"−1": "It found no state more than 0.05 eV lower."}}}, "HSE06": {"method": {"name": "HSE06 supercell at one k-point, with the atoms relaxed from where r²SCAN+rVV10 left them after a search in PBEsol, and corrected for its size, with r²SCAN+rVV10's changes of energy in a larger supercell of 95 atoms at four k-points", "program": "Our DFT code, after the semilocal runs in VASP 6.6.1, with our own scripts for the search, the relaxations and the size correction", "known_error": "As it's run here, 22 levels of single acceptors were 0.12 eV from measured ones on average, or 29% of their mean depth. It gave no value for 2 more, which may be the harder ones. For impurities of all sorts it missed our pass mark in Ge, since it lacked over a fifth of the levels and it often mistook the change from one guest to another: 30 levels were 24% of the gap off on average, and mostly too high. The tests of the method as it's run here weren't blind: the calculation, and our rules for which values count, were refined after results on those cases had been seen, though nothing was fitted to them."}, "values": {"host_band_gap_eV": 0.86, "stable_charges": [1, -1], "further_charges_may_be_stable": true, "transition_levels": [{"charges": "+1/-1", "above_valence_band_eV": 0.03, "below_conduction_band_eV": 0.83}]}}, "DD-RSH-CAM": {"method": {"name": "DD-RSH-CAM supercell at one k-point, with the atoms relaxed from where r²SCAN+rVV10 left them after a search in PBEsol, and corrected for its size, with r²SCAN+rVV10's changes of energy in a larger supercell of 95 atoms at four k-points", "program": "Our DFT code, after the semilocal runs in VASP 6.6.1, with our own scripts for the search, the relaxations and the size correction", "known_error": "As it's run here, 20 levels of single acceptors were 0.53 eV from measured ones on average, or 122% of their mean depth, and mostly too deep. We count that as a miss. It gave no value for 4 more, which may be the harder ones. For impurities of all sorts it missed our pass mark in Ge, since it lacked over a fifth of the levels and it often mistook the change from one guest to another: 30 levels were 23% of the gap off on average, and mostly too high. The tests of the method as it's run here weren't blind: the calculation, and our rules for which values count, were refined after results on those cases had been seen, though nothing was fitted to them."}, "values": {"host_band_gap_eV": 0.7, "stable_charges": [0, -1], "transition_levels": [{"charges": "0/-1", "rests_on": "a hydrogen-like model with r²SCAN's band mass", "above_valence_band_eV": 0.0, "below_conduction_band_eV": 0.7, "kind": "shallow acceptor"}]}}}, "agreement": "The functionals r²SCAN+rVV10, HSE06 and DD-RSH-CAM agree that this defect can turn negative (an acceptor level), but not on whether it can also turn positive (a donor level): in r²SCAN+rVV10 and DD-RSH-CAM it is stable at a charge of 0 and −1; in HSE06 at +1 and −1. A level counts here however deep it is, and needn't dope the crystal. Further charges may be stable in HSE06. The one level that can be compared is (0/−1): r²SCAN+rVV10 and DD-RSH-CAM make it shallow by the same hydrogen-like model, and differ by under 1% of the gap. These results aren't independent: the hybrids start from r²SCAN+rVV10's structures and spins, or from each other's, and try no other charge, and r²SCAN+rVV10 takes HSE06's band edges.", "formation_energy_from_the_elements_in_mid_gap": {"about": "The guest comes from its element at 0 K, and any atom that it replaces returns to its own, so no compound limits their chemical potentials. The Fermi level is in the middle of HSE06's gap, and each method has its own lowest charge there. The elements have r²SCAN's structures and magnetic orders in each method, but for weak moments and moves worth under 0.05 eV, and any change that r²SCAN found in a larger supercell is added in each. Unless it's noted otherwise, the r²SCAN and rev-vdW-DF2 values are VASP's, shifted by our DFT code's difference from it on single points in r²SCAN. The HSE06 value comes from the same code and supercells as its levels, with no dispersion forces. The rev-vdW-DF2 value comes from single points in VASP on r²SCAN's structures and spins, at each charge within 0.5 eV of the lowest in r²SCAN. HSE06's and rev-vdW-DF2's formation energies haven't been checked against measurements.", "r²SCAN+rVV10": {"program": "VASP, shifted towards our DFT code", "charge": -1, "energy_eV": -2.75}, "HSE06": {"program": "our DFT code", "charge": -1, "energy_eV": -2.69, "by_charge_with_fermi_level_at_valence_band_top_eV": {"+1": -2.32, "−1": -2.26}}, "rev-vdW-DF2": {"program": "VASP, shifted towards our DFT code", "charge": -1, "energy_eV": -2.35}, "agreement": {"on_the_sign": "they agree", "spread_eV": 0.4, "spread_as_percent_of_the_mean_size": 15}}, "explaining_quantities": {"about": "These are for the first supercell, and the charges that came out stable, except those whose energy is only an estimate. Each functional relaxes from the last one's structure, and stops once it's predicted to gain under 8 meV more (16 in r²SCAN, after its first step), so distances may be a few hundredths of an Å off its own minimum, or still the last one's. One k-point can split bonds that should be equal, by as much as 6% for a soft centre in a narrow gap, and so a splitting of that size doesn't show a real distortion. A guest's move off its site may be false too. Orbitals are Kohn–Sham ones at the supercell's one k-point, which misses the band edges, and count from that functional's own valence-band top with no correction for the cell's charge, so they aren't transition levels. The nearest atoms needn't all be bonded.", "host_band_edges_on_r²SCAN+rVV10's_structure_with_the_mean_potentials_aligned": {"r²SCAN+rVV10": {"valence_band_top_eV": 0.0, "conduction_band_bottom_eV": 0.66}, "HSE06": {"valence_band_top_eV": -0.18, "conduction_band_bottom_eV": 0.66}}, "host_static_permittivity_in_r²SCAN_principal_values": [23.5, 102.9, 102.9], "r²SCAN+rVV10": {"moments_and_shares": "within VASP's atomic spheres", "nearest_atoms_of_the_replaced_atom_Å": {"Te": [3.05, 3.08, 3.11, 3.25, 3.27, 3.28]}, "by_charge": {"-1": {"no_atom_moved_in_this_functional": true, "nearest_atoms_Å": {"Te": [3.35, 3.35, 3.36, 3.38, 3.41, 3.41]}, "guest_off_its_site_Å": 0.05, "largest_move_of_a_host_atom_Å": 0.34, "the_cell's_moment_μB": 0, "highest_filled_orbital": {"eV": -0.28, "percent_on_the_guest": 1}, "lowest_empty_orbital": {"eV": 1.19, "percent_on_the_guest": 0}}}}, "HSE06": {"moments_and_shares": "Hirshfeld's and Voronoi's, in our DFT code", "nearest_atoms_of_the_replaced_atom_Å": {"Te": [3.05, 3.07, 3.09, 3.25, 3.27, 3.27]}, "by_charge": {"+1": {"nearest_atoms_Å": {"Te": [3.34, 3.35, 3.41, 3.47, 3.51, 3.55]}, "guest_off_its_site_Å": 0.32, "largest_move_of_a_host_atom_Å": 0.82, "the_cell's_moment_μB": 0, "highest_filled_orbital": {"eV": -0.27, "percent_on_the_guest": 1}, "lowest_empty_orbital": {"eV": 0.82, "percent_on_the_guest": 6}}, "-1": {"nearest_atoms_Å": {"Te": [3.36, 3.37, 3.37, 3.38, 3.4, 3.41]}, "guest_off_its_site_Å": 0.05, "largest_move_of_a_host_atom_Å": 0.35, "the_cell's_moment_μB": 0, "highest_filled_orbital": {"eV": -0.28, "percent_on_the_guest": 1}, "lowest_empty_orbital": {"eV": 1.47, "percent_on_the_guest": 0}}}}, "DD-RSH-CAM": {"moments_and_shares": "Hirshfeld's and Voronoi's, in our DFT code", "nearest_atoms_of_the_replaced_atom_Å": {"Te": [3.05, 3.08, 3.11, 3.25, 3.27, 3.28]}, "by_charge": {"-1": {"no_atom_moved_in_this_functional": true, "nearest_atoms_Å": {"Te": [3.35, 3.35, 3.36, 3.38, 3.41, 3.41]}, "guest_off_its_site_Å": 0.05, "largest_move_of_a_host_atom_Å": 0.34, "the_cell's_moment_μB": 0, "highest_filled_orbital": {"eV": -0.31, "percent_on_the_guest": 1}, "lowest_empty_orbital": {"eV": 1.29, "percent_on_the_guest": 0}}}}}, "structure": {"host": {"relaxed_in": "r²SCAN+rVV10", "relaxed_by": "our DFT code", "cell": {"a": 4.395, "c": 31.38}, "sites": [["Bi", "6c", 0, 0, 0.3984], ["Te", "3a", 0, 0, 0], ["Te", "6c", 0, 0, 0.2137]], "starting_structure": "a measured one from the Crystallography Open Database"}, "defect_in_r²SCAN+rVV10": {"supercell_vectors_Å": [[-10.987, 3.806, 0.0], [-2.197, 6.344, -10.46], [-2.197, -8.881, -10.46]], "the_16_nearest_atoms_from_the_guest_by_charge_Å": {"-1": [["Te", 0.01, 2.74, 1.93], ["Te", 2.39, -1.49, 1.82], ["Te", -2.44, -1.49, 1.76], ["Te", -0.06, -2.62, -2.14], ["Te", -2.28, 1.32, -2.16], ["Te", 2.29, 1.35, -2.13], ["Bi", -2.16, 3.79, 0.04], ["Bi", 2.17, 3.8, 0.05], ["Bi", -4.4, -0.06, -0.03], ["Bi", 4.41, -0.08, 0.01], ["Bi", 2.19, -3.84, -0.03], ["Bi", -2.25, -3.86, -0.02], ["Bi", 2.19, -1.28, -4.13], ["Bi", -2.19, -1.26, -4.14], ["Bi", 0.0, 2.54, -4.13], ["Te", 0.02, -2.51, 4.53]]}}}, "notes": {"on all the methods": ["Charges from +1 to −1 were calculated, in a supercell of 50 atoms whose images lie 11.6 Å apart. There, at one mean-value k-point, away from Γ, VASP relaxed 36 defect structures with PBEsol, and then, with r²SCAN+rVV10, the best at each charge that the defect held. A relaxation stops, often at its first step in the second functional, once it is predicted to gain under 4 meV more in the first or 8 meV in the second (16 after its first step), and that gain is counted. One that runs out of steps may have up to 50 meV left. The size correction (after Kumagai and Oba) uses a static permittivity of 23 to 103 by axis. Of the structures in PBEsol, 16 began from random distortions, at charges of +1 and −1, and six of these came to no usable end. Where PBEsol left other forms near the best there, the lowest few were relaxed in r²SCAN+rVV10 too. That stage found no clearly lower state that is counted.", "Only the nearest neighbours are listed, so longer bonds may be left out.", "Every value leaves out spin–orbit coupling, which in r²SCAN+rVV10 narrows the host's gap by 0.60 eV (88%).", "The host was relaxed with its symmetry kept. On a coarser k-mesh that both codes took, VASP's gap with the supercell's PAW files differs from our DFT code's in HSE06 by −0.060 eV (−7.1%), and in DD-RSH-CAM by −0.023 eV (−3.4%). The conduction-band bottom is set by our DFT code's gap, so depths below it from VASP's cells would change by as much against VASP's own.", "DD-RSH-CAM's share of exact exchange comes from the electronic permittivity in r²SCAN, and wasn't made self-consistent. Fitted to the screening in the random-phase approximation on r²SCAN's bands, its inverse range is 1.16 Å⁻¹.", "Spin–orbit coupling closes the host's gap in r²SCAN, or nearly does, and may invert its bands, so that gap's change may understate how far the edges move.", "The search can still miss a lower structure. In 91 settled defects of a random sample, twelve further random starting structures at each charge that they held lowered the least energy at some Fermi level by over 0.1 eV in 11, in r²SCAN's first supercell. The median of those falls was 0.4 eV (17% of the gap), and the largest 1.9 eV. Counting unstable charges too, 27 of 424 states fell by over 0.1 eV. This record's values include no such further random structures.", "To scale any error here, 0.1 eV is 12% of this crystal's gap in HSE06. The tests and other runs of ours that the methods' notes cite mostly used earlier builds of the programs."], "on r²SCAN+rVV10": ["Aligned by the mean electrostatic potential, HSE06's valence-band top lies 0.18 eV below r²SCAN+rVV10's, and its conduction-band bottom level with r²SCAN+rVV10's, whose gap is 0.66 eV with the supercell's settings. Unless it is said below, a deep level stays put while those edges move, so its depth changes by that edge's shift.", "With r²SCAN+rVV10, VASP also relaxed the states that are stable or nearly so in a larger supercell, of 95 atoms whose images lie 15.2 Å apart, and corrected them likewise. That changed their energies by −0.17 eV at −1. In that cell they and the perfect crystal were last relaxed with four k-points in place of one, which by itself changed their energies by up to 0.19 eV. The results include those changes, while the structures are the first cell's. Any other charge takes the change of the nearest one that was repeated. Counting from the valence-band top, the first cell alone gave (0/−1) shallow, under 0.01 eV from the valence-band top by a hydrogen-like model. A still larger cell might move the formation energy by up to as much again, either way.", "The level (0/−1) is shallow: no deeper state of its hole was found by a search that began in PBEsol, and a hydrogen-like model with a calculated band mass of 0.22 free-electron masses binds it by under 0.01 eV. No positive state was found to be stable in the gap (though the crossing (+1/−1) lies only 0.20 eV inside the valence band).", "At a charge of −1, it has 6 Te at 3.35 to 3.41 Å, where Bi had 6 Te at 3.06 to 3.26 Å.", "At a charge of +1 it or the atoms near it can rearrange, but the best such structure that was found misses being stable by 0.40 eV where it comes nearest: it has 6 Te at 3.35 to 3.53 Å, where Bi had 6 Te at 3.06 to 3.26 Å, and lies 0.3 Å off the site, and one Te atom has moved 0.8 Å away from the defect's site, and two Te have formed a bond of 2.77 Å.", "These numbers aren't settled, and are only for information. With the Fermi level at the valence-band top, the formation energy came out at 1.74 eV at a charge of +1.", "The chemical potentials rest on energies at 0 K in r²SCAN+rVV10, by our DFT code, of the elements, the host and any competing phases, each relaxed within its symmetry and searched for lower magnetic states in small cells. Those phases were picked from lists of known and predicted crystals by earlier calculations and learned potentials' estimates, so one may have been missed. Unmeasured cells that seem to be only the host with a little of the guest weren't counted.", "The formation energy depends only on the difference between the two chemical potentials, and other pairs may give the same.", "The potentials depend on a compound of which our lists have no measured structure. If it isn't really so stable, the defect would usually cost less."], "on HSE06": ["Our DFT code then relaxed the perfect cell and three of the defect's structures in HSE06, on the same lattice but without dispersion forces. The perfect cell's atoms moved by up to 0.03 Å, which gained 0.03 eV, and the defect's structures were given the same moves beforehand. The valence-band top and the gap of 0.86 eV are HSE06's by our DFT code for the crystal's own cell, whose atoms were relaxed likewise, but on a k-mesh and with its symmetry kept. That widened the gap by 0.02 eV.", "At each structure's end our DFT code searched for a lower electronic state, with the net spin free. The atoms were held in that search, so it can miss a state that is lower only once they have moved. For the states that count it found none more than 0.03 eV lower.", "With r²SCAN+rVV10, VASP also relaxed the states that are stable or nearly so in a larger supercell, of 95 atoms whose images lie 15.2 Å apart, and corrected them likewise. That changed their energies by −0.17 eV at −1. In that cell they and the perfect crystal were last relaxed with four k-points in place of one, which by itself changed their energies by up to 0.19 eV. HSE06 wasn't run in that cell, and its energies at those charges are given the same changes. Any other charge takes the change of the nearest one that was repeated.", "As the Fermi level rises through the gap, the defect's charge goes from +1 to −1. (+1/−1) lies 0.03 eV above the valence-band top and 0.83 eV below the conduction-band bottom. It takes more than one electron at once, but there the charge 0 lies 0.03 eV higher by a hydrogen-like estimate, so near that a negative U isn't shown.", "Counting from the valence-band top, the study from r²SCAN+rVV10's energies, in HSE06's gap of 0.84 eV on r²SCAN's structure, has (0/−1) shallow, under 0.01 eV from the valence-band top by a hydrogen-like model.", "At a charge of −1, it has 6 Te at 3.36 to 3.41 Å, where Bi had 6 Te at 3.05 to 3.25 Å. At a charge of +1, it has 6 Te at 3.34 to 3.55 Å, where Bi had 6 Te at 3.05 to 3.25 Å, and lies 0.3 Å off the site, and one Te atom has moved 0.8 Å away from the defect's site, and two Te have formed a bond of 2.72 Å.", "In HSE06 some of the charge is in a band at a charge of 0, so that state is left out.", "The defect's own relaxation in HSE06 gained 0.05 eV at +1 and 0.01 eV at −1.", "A charge of 0 came out stable in r²SCAN, and here its energy is only an estimate, so the level that skips it may be false.", "The level (+1/−1) lies so near the valence-band top that the charge +1 may not be stable.", "This Ba has no valence electron left to give once the defect's charge is −1, so at +1 the further holes are on the host's atoms."], "on DD-RSH-CAM": ["Our DFT code then relaxed the perfect cell and three of the defect's structures in DD-RSH-CAM, on the same lattice but without dispersion forces. The perfect cell's atoms hardly moved. The valence-band top and the gap of 0.70 eV are DD-RSH-CAM's by our DFT code for the crystal's own cell, whose atoms were relaxed likewise, but on a k-mesh and with its symmetry kept. That hardly changed the gap. DD-RSH-CAM's share of exact exchange falls from 100% at short range to 4% at long range, which is the inverse of the crystal's electronic permittivity, and is half way between at 0.4 Å.", "At each structure's end our DFT code searched for a lower electronic state, with the net spin free. The atoms were held in that search, so it can miss a state that is lower only once they have moved. For the states that count it found none more than 0.03 eV lower.", "With r²SCAN+rVV10, VASP also relaxed the states that are stable or nearly so in a larger supercell, of 95 atoms whose images lie 15.2 Å apart, and corrected them likewise. That changed their energies by −0.17 eV at −1. In that cell they and the perfect crystal were last relaxed with four k-points in place of one, which by itself changed their energies by up to 0.19 eV. DD-RSH-CAM wasn't run in that cell, and its energies at those charges are given the same changes. Any other charge takes the change of the nearest one that was repeated.", "As the Fermi level rises through the gap, the defect's charge goes from 0 to −1. (0/−1) is shallow: no deeper state of its hole was found, and a hydrogen-like model with a calculated band mass of 0.22 free-electron masses binds it by under 0.01 eV. No positive state was found to be stable in the gap (though the crossing (+1/−1) lies only 0.10 eV inside the valence band).", "Counting from the valence-band top, the study from r²SCAN+rVV10's energies, in HSE06's gap of 0.8 eV, has (0/−1) shallow, under 0.01 eV from the valence-band top by a hydrogen-like model.", "At a charge of −1, it has 6 Te at 3.35 to 3.41 Å, where Bi had 6 Te at 3.06 to 3.26 Å.", "At a charge of +1 it can rearrange, but the best such structure that was found misses being stable by 0.20 eV where it comes nearest: it has 6 Te at 3.35 to 3.54 Å, where Bi had 6 Te at 3.06 to 3.26 Å, and lies 0.3 Å off the site, and one Te atom has moved 0.8 Å away from the defect's site, and two Te have formed a bond of 2.75 Å.", "In DD-RSH-CAM some of the charge is in a band at a charge of 0, so that state is left out.", "The defect's own relaxation in DD-RSH-CAM gained 0.01 eV at +1 and 0.00 eV at −1.", "These further numbers aren't settled. A state at a charge of 0 isn't counted, since some of the charge is in a band. If it is counted, then by DD-RSH-CAM's own states, at +1, 0 and −1, (0/−1) lies 0.20 eV inside the valence band. The energy of so spread a hole depends on the cell. At its one k-point, the perfect crystal's highest filled level lies 0.32 eV below the valence-band top, and the hole gains up to 0.07 eV by exchange with itself.", "A shallow level's depth isn't the hybrid's own, since the model takes the mass and permittivity that the study in r²SCAN used."]}, "run_times": ["HSE06 single point, with a search for lower states, in our DFT code (50 atoms): 195 s on 8 vCPUs (AMD EPYC).", "HSE06 relaxation, with a search for lower states, in our DFT code (50 atoms): 16 s on one H200.", "HSE06 band edges of the host in our DFT code, 2 runs (5 atoms): 8 to 13 s each on 16 vCPUs (AMD EPYC, Intel Xeon).", "HSE06 relaxation of the host's own cell in our DFT code (5 atoms): 56 s on 8 vCPUs (Intel Xeon).", "HSE06 relaxation, with a search for lower states, in our DFT code, 3 runs (50 atoms): 717 to 1,365 s each on 8 vCPUs (Intel Xeon).", "DD-RSH-CAM single point, with a search for lower states, in our DFT code (50 atoms): 228 s on 8 vCPUs (AMD EPYC).", "DD-RSH-CAM relaxation, with a search for lower states, in our DFT code, 4 runs (50 atoms): 136 to 1,933 s each on 8 vCPUs (AMD EPYC, Intel Xeon).", "DD-RSH-CAM band edges of the host in our DFT code (5 atoms): 8 s on 16 vCPUs (AMD EPYC).", "DD-RSH-CAM relaxation of the host's own cell in our DFT code (5 atoms): 15 s on 8 vCPUs (AMD EPYC).", "HSE06 single point of a reference in our DFT code, 2 runs (1 to 2 atoms): 9 to 16 s each on 8 vCPUs (AMD EPYC).", "r²SCAN+rVV10 single point, with a search for lower states, in our DFT code, 2 runs (50 atoms): 40 to 167 s each on 8 vCPUs (AMD EPYC, Intel Xeon).", "r²SCAN+rVV10 single point of a reference in our DFT code, 2 runs (1 to 2 atoms): 3 to 6 s each on 8 vCPUs (AMD EPYC, Intel Xeon)."]}